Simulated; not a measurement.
{"formula": "KLiPuSe3", "space_group": "Cmcm", "property": "relaxed structure and formation energy", "method": {"name": "r²SCAN+rVV10", "program": "dft", "known_error": "On compounds of Pa to Cm in our tests, with or without rVV10, it missed over 50 measured formation enthalpies by 0.07 to 0.08 eV per atom and 147 volumes by 2.2% on average."}, "notes": ["A learned potential took the relaxation's first steps, and DFT finished it. No distortion of lower symmetry was looked for, except any that an order of spins or orbitals brings, so the crystal may be unstable against one.", "The values with spin–orbit coupling rest on a further run, with no atom moved and the spins started along c. All the others leave it out. With Pa to Cm we haven't tested the coupling's effect on the formation energy against measurement, and it can differ much between functionals and between programs.", "The hull is built from a list of measured and predicted phases of these elements, in the same method. Most of those were relaxed by a learned potential and then loosely by DFT, which in a few left the potential's cell as it was.", "In our tests the cohesive energies of Th to Cm missed by up to 1 eV per atom.", "The density takes Pu's mass number as 244.", "A label such as Se1 counts that element's sites, in the structure's order.", "The formation energy is relative to bcc K, bcc Li, distorted δ-Pu (not its usual form, antiferromagnetic in r²SCAN+rVV10, unlike the real metal) and trigonal Se.", "Our list of phases has no other structure of this formula, so none was compared.", "A partly filled 5f shell has several states in r²SCAN, and a calculation can end in one that is up to 0.1 eV per atom above the lowest, with another gap and another ranking of the magnetic orders.", "The moments on plutonium are the spins alone, without the orbital moment, which opposes the spin and is usually as large or larger. The real moments on plutonium, and their order, may be quite different, or they may vanish. With five 5f electrons plutonium's real moment is about 1 μB at most, and with six it is zero, so a larger spin here doesn't mean a larger real moment.", "Plutonium has no stable isotope, so this crystal is radioactive.", "With spin–orbit coupling a gap in r²SCAN+rVV10 is usually too narrow, so it needn't be nearer the real one than the gap without.", "r²SCAN+rVV10 can choose the wrong magnetic order, or give one to a crystal that really has none."], "caution": "Some of these results are doubtful; see the notes after them.", "structure": {"cell": {"a": 4.237, "b": 13.899, "c": 10.843}, "sites": [["K", "4c", 0, 0.2574, 0.25], ["Li", "4c", 0, 0.5372, 0.25], ["Pu", "4a", 0, 0, 0], ["Se", "4c", 0, 0.9392, 0.25], ["Se", "8f", 0, 0.3716, 0.5517]], "relaxed_in": "r²SCAN+rVV10", "before_relaxation": {"source": "a calculated one from the Open Quantum Materials Database", "space_group": "Cmcm", "cell": {"a": 4.241, "b": 14.273, "c": 10.81}, "sites": [["K", "4c", 0, 0.256, 0.25], ["Li", "4c", 0, 0.5315, 0.25], ["Pu", "4a", 0, 0, 0], ["Se", "4c", 0, 0.9376, 0.25], ["Se", "8f", 0, 0.3752, 0.5528]]}}, "values": {"formation_energy_eV_per_atom": -1.57, "energy_above_hull_meV_per_atom": 17, "cohesive_energy_eV_per_atom": 3.96, "band_gap_eV": 0.41, "gap_is_direct": false, "least_direct_gap_eV": 0.54, "density_g_per_cm3": 5.48, "volume_Å3_per_atom": 26.6, "magnetic_order": "antiferromagnetic", "kind_of_order_is_decided_in_this_method": false, "net_moment_μB_per_formula_unit": 0.0, "formation_energy_with_spin_orbit_eV_per_atom": -1.58, "band_gap_with_spin_orbit_eV": 0.31, "dimensions_of_bonding": 3, "is_polar": false, "nearest_neighbours_Å": {"Li–Se": 2.5, "Pu–Se": 2.83, "K–Se": 3.3}, "neighbours": {"K": "8 Se (2 at 3.30, 4 at 3.51 and 2 at 3.64 Å)", "Li": "4 Se (2 at 2.50 and 2 at 2.52 Å) [LiSe₄ tetrahedron, angles 106 to 119°]", "Pu": "6 Se (4 at 2.83 and 2 at 2.84 Å) [PuSe₆ octahedron, angles 83 to 97°]", "Se1": "2 Li at 2.52 Å (114° apart), 2 Pu at 2.84 Å and 2 K at 3.30 Å", "Se2": "1 Li at 2.50 Å, 2 Pu at 2.83 Å and 3 K (2 at 3.51 and 1 at 3.64 Å)"}, "shortest_distances_of_other_pairs_Å": {"Li–Pu": 3.48, "K–Li": 3.72}, "lowest_mixture_of_other_formulas": [{"formula": "KPuSe2", "space_group": "R-3m", "share_of_atoms": 0.333, "formation_energy_eV_per_atom": -1.837, "structure_is_from": "Alexandria"}, {"formula": "Li2Se", "space_group": "Fm-3m", "share_of_atoms": 0.25, "formation_energy_eV_per_atom": -1.42, "structure_is_from": "the Materials Project"}, {"formula": "KPu2Se6", "space_group": "Immm", "share_of_atoms": 0.25, "formation_energy_eV_per_atom": -1.406, "structure_is_by_analogy": true}, {"formula": "K2PuSe3", "space_group": "C2/m", "share_of_atoms": 0.167, "formation_energy_eV_per_atom": -1.61, "structure_is_from": "Alexandria"}], "energy_above_that_mixture_meV_per_atom": 17}, "notes_on_the_results": {"notes": ["Through its 4 Se, Li shares edges with 4 Pu, and corners with 2 Li (Li–Se–Li 114°). Through its 6 Se, Pu shares edges with 4 Li and 2 Pu, and corners with 2 Pu (Pu–Se–Pu 145°). That count leaves out K.", "The magnetic order is undecided, since the lowest states are too close to rank with confidence.", "Its gap is called direct or indirect in the zone of the magnetic cell, which is twice as large as the crystal's primitive cell and folds its bands. r²SCAN puts the filled 5f levels of plutonium too high and the empty ones too low, so the real gap may be much wider than r²SCAN's.", "Spin–orbit coupling changes the gap by at most a third, and on average narrows the direct gaps by under a third of the least one, so the bands are taken not to be inverted by it. Its band edges weren't searched for again with spin–orbit coupling, so its gap with that may be too wide.", "A run with spin–orbit coupling can settle in several states, so it was started both afresh and from the saved density of a run without the coupling. The two ended 3 meV per Pu atom apart, which is too close to rank. The values with the coupling are those of the start from the density, and the fresh start had a gap of 0.58 eV. These starts can't rule out a still lower state. Each run that read the density was on the DFT code, and its time includes a repeat of the run that saved it."]}, "run_times": {"relaxation_and_ground_state": ["The learned potential PET-OMat, first guess at the structure, which DFT may not use (12 atoms): 10 s on 4 vCPUs (Intel Xeon).", "r²SCAN+rVV10 single point (12 atoms, 48 k-points, spin-polarised): 1.9 min on 4 vCPUs (Intel Xeon).", "r²SCAN+rVV10 single point, 15 runs (spin-polarised): from 18 s (12 atoms, 81 k-points, light settings) to 3.2 min (24 atoms, 48 k-points, light settings) on 16 vCPUs, summing to 19 min.", "r²SCAN+rVV10 single point (48 atoms, 36 k-points, spin-polarised, light settings): 11 min on 32 vCPUs (Intel Xeon).", "r²SCAN+rVV10 relaxation (12 atoms, 81 k-points, spin-polarised, 7 steps): 81 s on 16 vCPUs (AMD EPYC).", "r²SCAN+rVV10 single point with band energies, 3 runs (24 atoms, spin-polarised): from 69 s (20 k-points, bands at 14 k-points) to 2.9 min (72 k-points, bands at 8 k-points) on 16 vCPUs, summing to 5.4 min.", "r²SCAN+rVV10+SOC single point with band energies, 2 runs (24 atoms, 20 k-points, bands at 14 k-points): 17 to 20 min each on 16 vCPUs (Intel Xeon).", "Together these used 23 vCPU-hours."]}}